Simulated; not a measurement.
{"formula": "TaMo2Te6", "space_group": "C2/m", "property": "one free layer's structure and bands, and the energy to peel it off the crystal", "method": {"name": "r²SCAN+rVV10", "program": "dft", "known_error": "Layers with moments or a Hubbard U are all but untested against measurement, and in our tests of r²SCAN+rVV10 on others its exfoliation energies lay within the wide scatter of measurements for three crystals and 35% under the one measurement for a fourth, and of gapless layers only graphene has been compared, whose work function it put 0.3 eV too low."}, "notes": ["The layer's values leave out spin–orbit coupling.", "The free layer keeps the order of spins that it has within the crystal, and no other was tried.", "r²SCAN can give a metal moments that the real one lacks, so the layer's may be false, and so may the bands that it has with them.", "The shortest contact between the crystal's layers is Te–Te.", "The layer was relaxed with about 14 Å of vacuum between its images, keeping its symmetry, and wasn't tested for distortions or unstable vibrations. Its cell is converged to about 0.3% by its stress, with any steps made between relaxations in fixed cells.", "The space group and the ground state are the bulk crystal's, as are the sizes of the errors in the later notes, though their warnings about the method hold for the layer too."], "caution": "The crystal's structure or ground state is in some doubt; see the notes after the results.", "structure": {"free_layer": {"layer_group_in_its_standard_setting": "c2/m11", "cell": {"a": 7.109, "b": 9.36, "gamma": 100.97}, "columns": ["element", "x", "y", "height_Å", "moment_within_its_sphere_μB"], "atoms": [["Ta", 0.0, 0.0, 0.0, 0.0], ["Ta", 0.5, 0.0, 0.0, 0.0], ["Mo", 0.3209, 0.2827, -0.102, 0.28], ["Mo", 0.8209, 0.2827, -0.102, -0.28], ["Mo", 0.1791, 0.7173, 0.102, 0.28], ["Mo", 0.6791, 0.7173, 0.102, -0.28], ["Te", 0.0548, 0.2184, -2.02, 0.0], ["Te", 0.5548, 0.2184, -2.02, 0.0], ["Te", 0.2232, 0.8931, -1.964, 0.0], ["Te", 0.7232, 0.8931, -1.964, 0.0], ["Te", 0.3881, 0.5513, -1.459, 0.0], ["Te", 0.8881, 0.5513, -1.459, 0.0], ["Te", 0.1119, 0.4487, 1.459, 0.0], ["Te", 0.6119, 0.4487, 1.459, 0.0], ["Te", 0.2768, 0.1069, 1.964, 0.0], ["Te", 0.7768, 0.1069, 1.964, 0.0], ["Te", 0.4452, 0.7816, 2.02, 0.0], ["Te", 0.9452, 0.7816, 2.02, 0.0]], "relaxed_in": "r²SCAN+rVV10"}, "bulk_crystal": {"cell": {"a": 15.524, "b": 3.575, "c": 9.648, "beta": 117.17}, "sites": [["Ta", "2a", 0, 0, 0], ["Mo", "4i", 0.3643, 0, 0.7121], ["Te", "4i", 0.0111, 0, 0.3032], ["Te", "4i", 0.2929, 0, 0.3857], ["Te", "4i", 0.3535, 0, 0.9756]], "relaxed_in": "r²SCAN+rVV10", "starting_structure": "a calculated one from the Open Quantum Materials Database"}}, "values": {"exfoliation_energy_meV_per_Å2": 20.4, "exfoliation_energy_meV_per_atom": 75, "layer_band_gap_eV": 0.0, "layer_work_function_eV": 4.55, "layer_magnetic_order": "antiferromagnetic", "layer_thickness_between_outermost_nuclei_Å": 4.04, "layer_strain_when_freed_percent": {"least": -0.6, "greatest": -0.3}, "layer_spacing_in_the_crystal_Å": 7.23, "shortest_contact_between_layers_Å": 3.89}, "ground_state": {"method": "r²SCAN+rVV10", "program": "dft", "energy_above_hull_meV_per_atom": 60, "magnetic_order": "antiferromagnetic", "kind_of_order_is_decided_in_this_method": false}, "notes_on_the_results": {"notes": ["The layer's bands touch or nearly do, so in this method any gap is under 0.05 eV.", "The cell given is the layer's magnetic one, with 2 times the area of its chemical cell.", "The remaining notes are on the crystal's structure and ground state.", "The magnetic order is undecided, since the lowest states are too close to rank with confidence. Only some starts reach its moments, and DFT often gives such a metal moments that the real one lacks, so this one's may not be real."]}, "run_times": {"this_property": ["r²SCAN+rVV10 single point, 12 runs (18 atoms, spin-polarised): from 40 s (48 k-points, cell with vacuum) to 5.5 min (432 k-points) on 16 vCPUs, summing to 24 min.", "r²SCAN+rVV10 relaxation in a fixed cell, 5 runs (18 atoms, 48 k-points, spin-polarised, cell with vacuum): from 65 s to 2.7 min (both of those: 4 steps) on 16 vCPUs, summing to 8.3 min.", "r²SCAN+rVV10 single point with band energies, 2 runs (18 atoms, 48 k-points, spin-polarised, cell with vacuum): 64 s (bands at 28 k-points) and 2.0 min (bands at 100 k-points) on 16 vCPUs (AMD EPYC).", "Together these used 9.4 vCPU-hours."]}}